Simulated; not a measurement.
{"formula": "AgCu2VSe4", "space_group": "P-42m", "property": "Seebeck coefficient against doping and temperature", "of": {"carriers": "electrons"}, "method": {"name": "Boltzmann equation at a constant relaxation time, on r²SCAN's bands with spin–orbit coupling", "program": "The DFT code and BoltzTraP2 26.3.1", "known_error": "In our tests on 18 doped crystals with gaps under 1 eV in r²SCAN, it missed 76 measured coefficients by 24 μV/K in the median, and nine in ten by under 100."}, "notes": ["BoltzTraP2 interpolated the bands from 145 k-points that symmetry leaves distinct, and misses further points near the edges by about 1 meV.", "Each mass is that of one parabolic band with as many electrons and the same conductivity or Seebeck coefficient. Those are of the electrons alone, and count the undoped crystal's own among them.", "The values without an axis are for grains of all orientations side by side.", "While one sign of carrier conducts, the coefficient depends on how the relaxation time changes with energy, and not on its length. The second set of values has scattering in proportion to the density of states, which in doped crystals missed measurements by more, nearly always falling short, and sometimes had the wrong sign.", "Doping only moves the Fermi level in the static crystal's bands, which is crude at 10²¹ per cm³. Phonon drag and polarons are left out, and whether the crystal can be so doped or so heated isn't calculated.", "The remaining notes are on the crystal's structure and ground state.", "r²SCAN puts Cu's and Ag's filled d levels too high, so such a compound's gap is typically 0.6 to 1.1 eV too narrow, and can close."], "caution": "Some of these results are doubtful; see the notes after them.", "structure": {"cell": {"a": 5.614, "c": 6.082}, "sites": [["Ag", "1a", 0, 0, 0], ["Cu", "2f", 0.5, 0, 0.5], ["V", "1c", 0, 0, 0.5], ["Se", "4n", 0.2466, 0.2466, 0.2834]], "relaxed_in": "r²SCAN", "starting_structure": "a calculated one, made by putting other elements into a structure from the Materials Project or the Crystallography Open Database and relaxing it with the learned potential PET-OMat"}, "values": {"net_doping_per_cm3": [1e+18, 1e+19, 1e+20, 1e+21], "seebeck_coefficient_microvolt_per_K": {"300 K": [-669, -472, -281, -122], "600 K": [-715, -578, -382, -196], "900 K": [356, -246, -425, -237]}, "seebeck_coefficient_with_scattering_by_density_of_states_microvolt_per_K": {"300 K": [-566, -370, -184, -57], "600 K": [-449, -493, -301, -129], "900 K": [491, 219, -347, -188]}, "seebeck_coefficient_by_axis_microvolt_per_K": {"a": {"300 K": [-660, -462, -270, -103], "600 K": [-719, -562, -366, -180], "900 K": [303, -305, -416, -229]}, "c": {"300 K": [-736, -540, -358, -197], "600 K": [-701, -635, -438, -238], "900 K": [430, -120, -448, -257]}}, "conductivity_over_relaxation_time_1e18_per_ohm_m_s": {"300 K": [0.0095, 0.094, 0.91, 7.6], "600 K": [0.007, 0.067, 0.66, 6.0], "900 K": [0.087, 0.079, 0.53, 4.9]}, "conductivity_over_relaxation_time_by_axis_1e18_per_ohm_m_s": {"a": {"300 K": [0.012, 0.12, 1.2, 9.1], "600 K": [0.0081, 0.078, 0.77, 6.6], "900 K": [0.077, 0.08, 0.57, 5.2]}, "c": {"300 K": [0.0035, 0.035, 0.35, 4.6], "600 K": [0.0049, 0.045, 0.45, 4.8], "900 K": [0.11, 0.076, 0.44, 4.3]}}, "undoped_seebeck_coefficient_microvolt_per_K": {"600 K": 546, "900 K": 411}, "undoped_seebeck_coefficient_with_scattering_by_density_of_states_microvolt_per_K": {"600 K": 709, "900 K": 495}, "undoped_seebeck_coefficient_by_axis_microvolt_per_K": {"a": {"600 K": 435, "900 K": 372}, "c": {"600 K": 685, "900 K": 464}}, "undoped_conductivity_over_relaxation_time_1e18_per_ohm_m_s": {"600 K": 0.0033, "900 K": 0.098}, "undoped_conductivity_over_relaxation_time_by_axis_1e18_per_ohm_m_s": {"a": {"600 K": 0.0028, "900 K": 0.085}, "c": {"600 K": 0.0044, "900 K": 0.12}}, "undoped_carriers_of_each_sign_per_cm3": {"600 K": 8.4e+16, "900 K": 2.8e+18}, "fermi_level_above_the_conduction_band_bottom_eV": {"300 K": [-0.13, -0.07, -0.01, 0.08], "600 K": [-0.34, -0.22, -0.1, 0.04], "900 K": [-0.47, -0.38, -0.21, -0.02]}, "conductivity_mass_in_electron_masses": {"300 K": [3.0, 3.0, 3.1, 3.7], "600 K": [4.2, 4.2, 4.2, 4.7], "900 K": [5.3, 5.3, 5.4, 5.7]}, "seebeck_mass_in_electron_masses": {"300 K": [3.9, 3.9, 4.1, 4.6], "600 K": [4.5, 4.5, 4.5, 4.6], "900 K": [4.4, 4.4, 4.4, 4.4]}, "highest_power_factor_over_relaxation_time_1e10_W_per_m_K2_s": {"300 K": 12, "600 K": 23, "900 K": 28}, "doping_at_that_power_factor_per_cm3": {"300 K": 7e+20, "600 K": 1e+21, "900 K": 1e+21}, "seebeck_coefficient_at_that_power_factor_microvolt_per_K": {"300 K": -143, "600 K": -196, "900 K": -237}, "gap_of_these_bands_eV": 0.84}, "ground_state": {"method": "r²SCAN", "program": "dft", "energy_above_hull_meV_per_atom": 0, "magnetic_order": "none"}, "notes_on_the_results": {"notes": ["The undoped crystal's own electrons and holes change the coefficient by 10 μV/K or more up to 10¹⁸ per cm³ at 600 K and up to 10¹⁹ at 900 K, and the second set's often at heavier doping and lower temperature too. Those values, of which some even have their sign reversed, hang on the gap, and on giving electrons and holes the same relaxation time. r²SCAN usually makes a gap too narrow. HSE06 gives these bands a gap of 1.59 eV.", "The bands have a gap of 0.84 eV, against a gap of 0.86 eV without spin–orbit coupling.", "Within 0.3 eV of their bottom, the conduction bands have minima at Z (one valley), at X (2 valleys, 0.07 eV higher) and at Γ (one valley, 0.17 eV higher). Valleys with a barrier of under 15 meV between them count as one.", "The undoped values hang on the gap, and the coefficient above all on the assumption that electrons and holes have the same relaxation time. At 600 K they hold only for a perfect crystal, since a real one's defects can outnumber so few carriers. At 300 K the gap is too wide for the sums to give them.", "The highest power factor is sought among the dopings of 10¹⁷ to 10²¹ per cm³ that give the coefficient the carriers' own sign, and leave the Fermi level within 0.5 eV of the gap. At 600 and 900 K it is still rising at one of those limits."]}, "run_times": {"this_property": ["r²SCAN+SOC single point with band energies, 3 runs (8 atoms, 5×5×5 k-mesh): from 18 s (bands at 30 k-points) to 44 s (bands at 28 k-points) on 16 vCPUs, summing to 1.7 min.", "BoltzTraP2, band interpolation and Boltzmann transport (8 atoms, 16 bands, 145 irreducible k-points): 6 s on 4 vCPUs (AMD EPYC).", "BoltzTraP2, band interpolation and search for valleys (8 atoms, 16 bands, 145 irreducible k-points): 3 s on 4 vCPUs (AMD EPYC).", "Together these used 28 vCPU-minutes."]}}